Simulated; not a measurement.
{"formula": "Zn2Sn2AsP3", "space_group": "C2", "property": "Mössbauer parameters", "of": {"nucleus": "119Sn"}, "method": {"name": "r²SCAN", "program": "dft", "known_error": "In our tests its isomer shifts missed 27 measured ones by 0.12 mm/s on average, and its splittings were typically a quarter off, and too large for tin(II)."}, "notes": ["The parameters are for atoms at rest. The splitting has the sign of eQVzz, for the excited nucleus's tabulated quadrupole moment Q of −132 mb (Stone, IAEA, INDC(NDS)-0833, 2021).", "The isomer shift is against CaSnO₃ or SnO₂, from the density at the nucleus by a straight line that is fitted to measured shifts. How well it ranks similar crystals hasn't been tested.", "Spin–orbit coupling is left out, which can move the gradients at and beside Sn. In our tests it moved some heavy elements' by next to nothing, and Bi's in Bi₂Se₃ by over half."], "values": {"sites": {"Sn": {"isomer_shift_mm_per_s": 1.68, "quadrupole_splitting_mm_per_s": 0.07, "Vzz_1e21_V_per_m2": -0.77, "asymmetry": 0.39, "Vzz_axis": "at 39° to its shortest bond (to P)"}}}, "structure": {"cell": {"a": 12.779, "b": 5.695, "c": 5.709, "beta": 116.54}, "sites": [["Zn", "4c", 0.1292, 0, 0.8696], ["Sn", "4c", 0.1258, 0.5119, 0.3793], ["As", "2a", 0, 0.2292, 0], ["P", "2b", 0, 0.7795, 0.5], ["P", "4c", 0.2501, 0.258, 0.7694]], "relaxed_in": "r²SCAN", "starting_structure": "a calculated one from the Open Quantum Materials Database"}, "ground_state": {"method": "r²SCAN", "program": "dft", "energy_above_hull_meV_per_atom": 3, "magnetic_order": "none"}, "notes_on_the_results": {"notes": ["By Löwdin's projections, Sn's valence shell holds 1.27 s and 2.20 p electrons, of which the p orbital along the axis of Vzz holds 0.74 electrons, and the two across it 0.73 each on average. These counts move charge from anions to cations, so they compare only between sites with like neighbours, and to about 0.03 electron. So small an imbalance says little about the gradient. In a few test crystals an s electron was worth about +3.6 mm/s of shift, and a p electron −0.4.", "The remaining notes are on the crystal's structure and ground state.", "At its size, the gap in r²SCAN is typically 20 to 40% too narrow, by our tests, and can be under half the real one."]}, "run_times": {"this_property": ["r²SCAN single point with electric field gradients (8 atoms, 200 k-points): 9 s on 4 vCPUs (AMD EPYC).", "r²SCAN single point (8 atoms, 200 k-points): 13 s on 4 vCPUs (AMD EPYC).", "Together these used 88 vCPU-seconds."]}}